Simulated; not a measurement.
{"material": "amorphous Sn₆₈Al₁₈In₁₄ oxide", "nominal_atomic_percent": {"Al": 6.34, "In": 4.93, "O": 64.79, "Sn": 23.94}, "how_its_cells_were_made": "The learned potential PET-MAD-S 1.6 cooled 6 melts of about 100 atoms (starting temperature 3600 to 3900 K) at 78 to 85 K/ps, with its pressure corrected to DFT's, to 45% of their starting temperature, and then to 300 K in a few ps. VASP, in r²SCAN+rVV10 without spin, then relaxed each glass's atoms and volume at 0 K. Springs kept the hot anions from pairing. So fast a quench leaves more disorder than a real glass has, and the composition may really crystallise or unmix.", "cell": "Number 2 of 6. One cell's values scatter about the glass's.", "atoms_in_the_cell": {"Al": 5, "In": 5, "O": 63, "Sn": 24}, "structure": {"method": "A learned potential's quench, last relaxed in r²SCAN+rVV10 by our DFT code.", "cubic_cell_side_angstrom": 10.675, "positions_angstrom": {"Al": [[9.68, 3.65, 5.94], [6.39, 1.28, 1.34], [5.15, 4.01, 2.06], [5.63, 0.16, 9.58], [6.83, 5.18, 4.58]], "In": [[9.87, 1.92, 1.35], [0.82, 6.79, 5.62], [10.24, 9.11, 8.54], [7.97, 2.19, 8.74], [9.06, 5.49, 0.44]], "O": [[0.35, 3.45, 4.77], [7.24, 6.49, 3.34], [0.03, 8.63, 3.78], [6.71, 10.49, 0.41], [9.02, 1.15, 4.36], [10.13, 8.93, 0.08], [1.62, 5.14, 1.41], [2.1, 9.33, 0.32], [5.04, 2.19, 2.16], [8.3, 8.6, 4.84], [8.26, 7.73, 7.91], [5.68, 8.6, 2.15], [9.57, 4.1, 1.86], [4.13, 3.85, 0.39], [5.76, 9.11, 8.88], [9.24, 10.06, 6.83], [1.0, 4.03, 9.39], [4.58, 7.27, 7.08], [3.95, 0.38, 5.8], [10.12, 5.95, 4.28], [6.09, 3.32, 7.93], [8.26, 9.04, 2.35], [9.91, 6.21, 9.4], [10.23, 6.87, 1.77], [1.74, 2.35, 7.11], [6.25, 0.31, 3.26], [2.9, 2.4, 4.17], [4.7, 8.41, 4.34], [7.89, 4.47, 9.39], [8.42, 9.99, 9.23], [2.53, 7.87, 5.3], [4.51, 5.71, 2.4], [7.04, 5.57, 6.42], [0.95, 0.29, 5.03], [7.6, 7.14, 0.32], [0.85, 0.11, 8.58], [4.22, 1.07, 8.68], [6.11, 9.53, 5.99], [5.95, 1.98, 5.23], [5.22, 5.67, 8.89], [7.9, 1.93, 1.98], [2.56, 6.53, 9.49], [2.52, 7.93, 2.45], [6.64, 0.73, 7.98], [4.26, 10.59, 0.11], [3.16, 9.19, 8.14], [6.43, 4.78, 0.95], [3.26, 0.02, 2.85], [1.87, 1.79, 10.24], [4.05, 3.58, 6.5], [0.26, 0.1, 2.07], [4.56, 7.59, 0.28], [9.98, 5.12, 6.9], [9.5, 2.51, 7.32], [1.09, 2.65, 2.13], [5.02, 5.65, 4.93], [0.53, 7.62, 7.5], [9.65, 2.0, 9.98], [6.35, 2.1, 10.34], [6.3, 3.9, 3.44], [2.14, 5.28, 4.19], [8.25, 3.88, 4.94], [1.98, 5.36, 6.79]], "Sn": [[7.5, 2.31, 3.93], [1.03, 5.88, 8.51], [2.16, 3.61, 0.34], [7.34, 9.45, 7.55], [5.99, 6.73, 1.46], [3.99, 9.03, 6.19], [9.08, 7.41, 3.34], [5.08, 5.3, 6.9], [0.68, 8.7, 1.67], [5.81, 4.01, 9.85], [0.47, 2.13, 8.58], [9.83, 10.14, 4.95], [2.19, 3.64, 5.71], [8.14, 9.11, 0.34], [1.54, 1.05, 3.34], [3.82, 9.16, 1.46], [4.18, 7.59, 9.02], [6.56, 9.11, 3.94], [0.5, 4.67, 2.99], [5.02, 1.79, 7.02], [3.55, 6.74, 3.89], [8.43, 5.82, 7.94], [2.63, 0.02, 9.5], [4.53, 1.2, 3.94]]}}, "density": {"method": "The volume that VASP's r²SCAN+rVV10 gave after the learned potential's quench.", "known_error": "It was 4% from the measured density (root mean square) in 45 oxide glasses and dense films.", "g_per_cm3": 6.23}, "thermal_conductivity": {"method": "Calculated by the harmonic theory of Allen and Feldman, in r²SCAN+rVV10 without spin, by our plane-wave PAW DFT code. That relaxed the cell's atoms again at its volume, to 0.003 eV/Å, and found its force constants by perturbation theory, at 500 eV and Γ. They were interpolated to 4×4×4 wavevectors, with the long-ranged forces of the Born charges. A mode's diffusivity sums its couplings to the others by the heat flux, and we gave that sum's delta function a Gaussian's standard deviation of 1.2 meV, which is four spacings of the lower half of the modes. The modes have Bose–Einstein statistics, and the structure is frozen at every temperature. Anharmonicity, the long free paths of sound waves, any electrons' heat and a film's interfaces are left out.", "known_error": "It usually reads low, and it failed its check on films. For about 55 bulk oxide glasses at room temperature, it gave a median 0.8 of the measured value, and 0.65 to 1.1 for eight in ten. About a quarter of those were measured as diffusivities, which we multiplied by our own heat capacities. For 19 oxide and nitride films the median was 0.8 too, but that range was 0.5 to 1.6, and it predicted the changes between one laboratory's films no better than assuming none. In–Zn and In–Ga–Zn oxides read 0.45 to 0.75, and no oxide of Hf or Zr could be checked. Other temperatures are nearly unchecked, and the cold values can be much lower still, as Si₃N₄'s was at 100 K.", "at_300_k_w_per_m_k": 0.812, "along_x_y_and_z_at_300_k_w_per_m_k": [0.83, 0.763, 0.844], "by_temperature_w_per_m_k": {"100 K": 0.429, "150 K": 0.577, "200 K": 0.683, "250 K": 0.758, "300 K": 0.812, "400 K": 0.88, "500 K": 0.917, "600 K": 0.94}}, "dielectric_response": {"method": "Perturbation theory in r²SCAN+rVV10 by our DFT code, on a shifted 2×2×2 mesh, with the ions' part from the harmonic modes at Γ. One soft mode can dominate that part in a cell.", "known_error": "These weren't themselves checked against measurements. In 356 oxide cells both constants were a median 2% above those of a method in VASP, whose static constant erred by about 25% against measured oxides. That one was 1.6 to 1.8 times too high for five of nine films with much La or Zr, and only 0.4 to 0.6 of the four highest measured constants, those of Nb₂O₅, SrTa₂O₆, LaLuO₃ and a bismuth borate.", "electronic_dielectric_constant": 4.12, "static_dielectric_constant": 13.3, "mean_born_charges_e": {"Al": 3.03, "In": 3.4, "O": -2.06, "Sn": 4.07}}, "run_times": ["r²SCAN+rVV10 relaxation, perturbation theory with a field and Allen–Feldman sums in our DFT code (97 atoms): 566 s on 16 vCPUs (AMD EPYC)."]}